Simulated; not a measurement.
{"formula": "Ti2RuIr", "space_group": "P4/mmm", "property": "plasma frequency and Fermi velocity", "method": {"name": "r²SCAN", "program": "The DFT code and BoltzTraP2 26.3.1", "known_error": "In our tests on 28 metals, its plasma frequencies missed the measured ones by 13% in the median and were mostly too high, most of all in the magnets Fe and FeSn, at 1.7 and 2.6 times the measured."}, "notes": ["BoltzTraP2 interpolated the bands from 312 irreducible k-points. The sums over the Fermi surface are at 300 K, without spin–orbit coupling. The plasma frequency is Drude's, unscreened. All electrons are taken to have one mean free path λ, which isn't calculated. Correlations that make electrons heavier are left out."], "caution": "The crystal's structure or ground state is in some doubt; see the notes after the results.", "values": {"plasma_frequency_eV": 4.85, "rms_fermi_velocity_1e5_m_per_s": 4.38, "resistivity_times_mean_free_path_1e-16_ohm_m2": 9.58, "lowest_plasma_frequency_eV": 4.07, "highest_plasma_frequency_eV": 5.2, "resistivity_times_mean_free_path_along_best_axis_1e-16_ohm_m2": 8.16, "resistivity_times_mean_free_path_along_worst_axis_1e-16_ohm_m2": 14.7}, "structure": {"cell": {"a": 3.107, "c": 6.065}, "sites": [["Ti", "2g", 0, 0, 0.2471], ["Ru", "1c", 0.5, 0.5, 0], ["Ir", "1d", 0.5, 0.5, 0.5]], "relaxed_in": "r²SCAN", "starting_structure": "a calculated one from the Alexandria database"}, "ground_state": {"method": "r²SCAN", "program": "dft", "energy_above_hull_meV_per_atom": 42, "magnetic_order": "none"}, "notes_on_the_results": {"notes": ["The plasma frequency is 5.20 eV in the ab plane and 4.07 along c, with a root mean square of 4.85. On their own k-mesh, these sums have 0.69 states per eV and atom at the Fermi level.", "The resistivity times λ is 8.16 × 10⁻¹⁶ Ω m² in the ab plane and 14.7 along c, with a harmonic mean of 9.58.", "The remaining notes are on the crystal's structure and ground state.", "Another structure of this formula, one from the Materials Project in space group Fm-3m, lies 7 meV per atom below the crystal."]}, "run_times": {"this_property": ["r²SCAN single point with band energies, 3 runs (4 atoms, 810 k-points): from 11 s (bands at 312 k-points) to 20 s (bands at 320 k-points) on 4 vCPUs, summing to 46 s.", "BoltzTraP2, band interpolation and Boltzmann transport, 2 runs (4 atoms, 6 bands): 5 s (126 irreducible k-points) and 6 s (312 irreducible k-points) on 4 vCPUs (Intel Xeon).", "Together these used 3.8 vCPU-minutes."]}}